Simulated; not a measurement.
{"formula": "La4AsPS2", "space_group": "P2/m", "property": "relaxed structure and formation energy", "method": {"name": "r²SCAN+rVV10", "program": "dft"}, "notes": ["A learned potential took the relaxation's first steps, and DFT finished it. No distortion of lower symmetry was looked for, except any that an order of spins or orbitals brings, so the crystal may be unstable against one.", "The hull is built from a list of measured and predicted phases of these elements, in the same method. Most of those were relaxed by a learned potential and then loosely by DFT, which in a few left the potential's cell as it was.", "The states at the Fermi level are averaged over about 0.1 eV.", "A label such as La1 counts that element's sites, in the structure's order.", "Our list of phases has no other structure of this formula, so none was compared."], "structure": {"cell": {"a": 7.313, "b": 4.245, "c": 7.356, "beta": 109.56}, "sites": [["La", "2m", 0.2471, 0, 0.7455], ["La", "2n", 0.2498, 0.5, 0.2535], ["As", "1a", 0, 0, 0], ["P", "1f", 0, 0.5, 0.5], ["S", "1e", 0.5, 0.5, 0], ["S", "1g", 0.5, 0, 0.5]], "relaxed_in": "r²SCAN+rVV10", "before_relaxation": {"source": "a calculated one from the Alexandria database", "space_group": "P2/m", "cell": {"a": 7.329, "b": 4.257, "c": 7.371, "beta": 109.62}, "sites": [["La", "2m", 0.2471, 0, 0.7448], ["La", "2n", 0.2501, 0.5, 0.2543], ["As", "1a", 0, 0, 0], ["P", "1f", 0, 0.5, 0.5], ["S", "1e", 0.5, 0.5, 0], ["S", "1g", 0.5, 0, 0.5]]}}, "values": {"formation_energy_eV_per_atom": -2.186, "energy_above_hull_meV_per_atom": 3, "cohesive_energy_eV_per_atom": 5.9, "band_gap_eV": 0.0, "states_at_fermi_level_per_eV_per_atom": 0.36, "unenhanced_sommerfeld_coefficient_mJ_per_K2_per_mol_of_atoms": 0.84, "density_g_per_cm3": 5.6, "volume_Å3_per_atom": 26.9, "magnetic_order": "none", "dimensions_of_bonding": 3, "is_polar": false, "nearest_neighbours_Å": {"La–P": 2.97, "La–S": 2.99, "La–As": 3.01}, "neighbours": {"La1": "2 P at 2.97 Å, 3 S (1 at 2.99 and 2 at 3.02 Å) and 1 As at 3.01 Å [LaP₂S₃As octahedron]", "La2": "1 P at 2.97 Å, 3 S (2 at 2.99 and 1 at 3.02 Å) and 2 As at 3.01 Å [LaPS₃As₂ octahedron]", "As": "6 La at 3.01 Å", "P": "6 La at 2.97 Å", "S1": "6 La at 3.02 Å", "S2": "6 La at 2.99 Å"}, "lowest_mixture_of_other_formulas": [{"formula": "La3As2S", "space_group": "Immm", "share_of_atoms": 0.375, "formation_energy_eV_per_atom": -2.078, "structure_is_from": "Alexandria"}, {"formula": "La3PS2", "space_group": "Immm", "share_of_atoms": 0.375, "formation_energy_eV_per_atom": -2.296, "structure_is_from": "Alexandria"}, {"formula": "La2PS", "space_group": "R-3m", "share_of_atoms": 0.25, "formation_energy_eV_per_atom": -2.199, "structure_is_by_analogy": true}], "energy_above_that_mixture_meV_per_atom": 3}, "notes_on_the_results": {"notes": ["Through its 1 As, 2 P and 3 S, La1 shares edges with 12 La, and corners with 6 La (La–P/S/As–La 180°). Through its 2 As, 1 P and 3 S, La2 shares edges with 12 La, and corners with 6 La (La–P/S/As–La 180°).", "The formation energy is relative to double hcp La, grey As, black P (measured enthalpies usually start from red P or else from white P, which lies higher) and orthorhombic S₈.", "No lower state came from starting with parallel spins."], "on_the_method": {"known_error": "On compounds with a large volume per atom in our tests, it missed measured formation enthalpies by 0.06 eV per atom and volumes by 1.7% on average. Its competing phases and elements may have used any of our builds. Put on one zero, their energies agreed within 0.13 meV per atom in nine of ten, but about one magnetic run in fifty ended in another state."}}, "run_times": {"relaxation_and_ground_state": ["The learned potential PET-MAD, first guess at the structure, which DFT may not use (8 atoms): 12 s on 4 vCPUs (AMD EPYC).", "r²SCAN+rVV10 single point, 2 runs (8 atoms): 12 s (144 k-points, light settings) and 14 s (48 k-points, spin-polarised) on 4 vCPUs (AMD EPYC).", "r²SCAN+rVV10 single point, 3 runs (8 atoms): from 7 s (144 k-points, spin-polarised, light settings) to 12 s (420 k-points) on 16 vCPUs (AMD EPYC), summing to 27 s.", "r²SCAN+rVV10 relaxation (8 atoms, 200 k-points, 4 steps): 21 s on 16 vCPUs (Intel Xeon).", "r²SCAN+rVV10 single point with band energies (8 atoms, 224 k-points, bands at 299 k-points): 13 s on 16 vCPUs (AMD EPYC).", "Together these used 19 vCPU-minutes."]}}